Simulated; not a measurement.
{"formula": "LaHBrF", "space_group": "R-3m", "property": "electric field gradients and quadrupole couplings", "method": {"name": "r²SCAN+rVV10", "program": "dft", "known_error": "In our tests on 74 crystals, 83 quadrupole couplings of various elements lay typically 10% from the measured ones, and within 25% four times in five, though small ones can be far off."}, "notes": ["The gradients are for atoms at rest. Vzz is the tensor's principal value of largest size. A coupling is the size of eQVzz/h, for the isotope's tabulated quadrupole moment Q (Stone, IAEA, INDC(NDS)-0833, 2021).", "Our tests had no ²H.", "The remaining notes are on the crystal's structure and ground state.", "The gap of a halide in r²SCAN+rVV10 is typically 25 to 35% too narrow, by our tests."], "values": {"sites": {"La": {"Vzz_1e21_V_per_m2": 5.11, "asymmetry": 0.0, "isotope": "139La", "quadrupole_coupling_size_MHz": 25.4, "highest_NQR_line_MHz": 5.45}, "H": {"Vzz_1e21_V_per_m2": -0.42, "asymmetry": 0.0, "isotope": "2H", "quadrupole_coupling_size_MHz": 0.029, "highest_NQR_line_MHz": 0.022}, "Br": {"Vzz_1e21_V_per_m2": -0.6, "asymmetry": 0.0, "Vzz_axis": "along c (towards a neighbouring F)", "isotope": "79Br", "quadrupole_coupling_size_MHz": 4.44, "highest_NQR_line_MHz": 2.22}, "F": {"Vzz_1e21_V_per_m2": 0.62, "asymmetry": 0.0}}}, "structure": {"cell": {"a": 4.049, "c": 32.221}, "sites": [["La", "6c", 0, 0, 0.1106], ["H", "6c", 0, 0, 0.4457], ["Br", "6c", 0, 0, 0.2852], ["F", "6c", 0, 0, 0.1874]], "relaxed_in": "r²SCAN+rVV10", "starting_structure": "a calculated one, made by putting other elements into a structure from the Materials Project or the Crystallography Open Database and relaxing it with the learned potential PET-OMat"}, "ground_state": {"method": "r²SCAN+rVV10", "program": "dft", "energy_above_hull_meV_per_atom": 19, "magnetic_order": "none"}, "notes_on_the_results": {"notes": ["By Löwdin's projections, Br's p orbital along the axis of Vzz holds 1.78 electrons, and the two across it 1.78 each on average. These counts move charge from anions to cations, so they compare only between sites with like neighbours, and to about 0.03 electron. In our tests an imbalance of under 0.2 electron followed the gradient poorly."]}, "run_times": {"this_property": ["r²SCAN+rVV10 single point with electric field gradients (8 atoms, 338 k-points): 17 s on 4 vCPUs (Intel Xeon).", "r²SCAN+rVV10 single point (8 atoms, 338 k-points): 35 s on 4 vCPUs (Intel Xeon).", "Together these used 3.5 vCPU-minutes."]}}